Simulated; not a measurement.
{"formula": "BeO", "space_group": "P6_3mc", "property": "sound speeds, the Debye temperature, and rough estimates of the thermal conductivity", "method": {"name": "Christoffel's equation for sound, starting from the crystal as relaxed in r²SCAN+rVV10", "program": "dft", "run_in": "r²SCAN+rVV10", "by_quantity": ["Debye temperature, longitudinal speed of sound, transverse speed of sound: r²SCAN+rVV10, from the elastic constants"], "in_general": "The elastic constants, from strained cells in the ground state's own method, give the speeds and the Debye temperature. Cahill's model gives the conductivity of a glass, and Slack's formula a rough one for the crystal, with no scattering calculated and the anharmonicity guessed from Poisson's ratio. In our test on 51 measured crystals, with r²SCAN's elastic constants, Slack's was typically off by a factor of 2.6, either way. The ground state's own program gives the stresses. Our own scripts fit the elastic constants to them, and apply the published formulas."}, "values": {"longitudinal_sound_speed_of_a_polycrystal_in_km/s": 12.17, "shear_sound_speed_of_a_polycrystal_in_km/s": 7.41, "Debye_mean_of_the_sound_speeds_in_km/s": 8.18, "highest_sound_speed_in_any_direction_in_km/s": 12.89, "lowest_sound_speed_in_any_direction_in_km/s": 6.99, "acoustic_impedance_of_a_polycrystal_in_MRayl": 37.1, "Debye_temperature_from_the_elastic_constants_in_K": 1284, "least_lattice_thermal_conductivity_at_300_K_by_Cahill's_model_in_W/(m_K)": 1.95, "lattice_thermal_conductivity_at_300_K_by_Slack's_formula_in_W/(m_K)": 127.9}, "structure": {"cell": {"a": 2.687, "c": 4.364}, "sites": [["Be", "2b", "1/3", "2/3", 0], ["O", "2b", "1/3", "2/3", 0.3776]], "relaxed_in": "r²SCAN+rVV10", "starting_structure": "a measured one from the Crystallography Open Database"}, "notes_on_the_results": {"notes": ["Sound, from the elastic constants by the DFT code's r²SCAN+rVV10: in a polycrystal 12.17 km/s lengthwise and 7.41 in shear, from a bulk modulus of 228 GPa, a shear modulus of 167 GPa and a density of 3.05 g/cm³. Its acoustic impedance is 37.1 MRayl.", "The three waves' speeds in km/s are 12.37, 7.44 and 6.99 along a; 12.89, 6.99 and 6.99 along c. Over all directions they range from 6.99 to 12.89.", "Debye temperature: 1284 K, from a mean speed of 8.18 km/s, which is over the single crystal's directions and weights the slowest waves most.", "Cahill's model gives 1.95 W/(m K) at 300 K for the conductivity that its lattice would have as a glass, which is roughly the least that it could have.", "Slack's formula gives 130 W/(m K) at 300 K, for 4 atoms in the primitive cell and a Grüneisen parameter of 1.30, which is only guessed from Poisson's ratio, 0.20. No scattering of phonons was calculated."]}, "run_times": {"this_calculation": ["r²SCAN+rVV10 relaxation in a fixed cell for the elastic constants, 4 runs (4 atoms, 847 k-points): from 5 s (3 steps) to 22 s (4 steps) on 4 vCPUs (Intel Xeon), summing to 56 s."]}}